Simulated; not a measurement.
{"formula": "BeF2", "space_group": "P3_121", "property": "relaxed structure and formation energy", "method": {"name": "r²SCAN", "program": "dft", "known_error": "On oxides and halides in our tests, it missed measured formation enthalpies by 0.07 eV per atom and volumes by 1% on average. Its competing phases and elements may have used any of our builds. Put on one zero, their energies agreed within 0.13 meV per atom in nine of ten, but about one magnetic run in fifty ended in another state."}, "notes": ["A learned potential took the relaxation's first steps, and DFT finished it. No distortion of lower symmetry was looked for, except any that an order of spins or orbitals brings, so the crystal may be unstable against one.", "The hull is built from a list of measured and predicted phases of these elements, in the same method. Most of those were relaxed by a learned potential and then loosely by DFT, which in a few left the potential's cell as it was.", "The formation energy is relative to hcp Be and F₂ molecules.", "The gap of a halide in r²SCAN is typically 25 to 35% too narrow, by our tests."], "values": {"formation_energy_eV_per_atom": -3.503, "energy_above_hull_meV_per_atom": 0, "cohesive_energy_eV_per_atom": 5.36, "band_gap_eV": 9.43, "gap_is_direct": false, "least_direct_gap_eV": 9.56, "density_g_per_cm3": 2.4, "volume_Å3_per_atom": 10.83, "magnetic_order": "none", "dimensions_of_bonding": 3, "is_polar": false, "nearest_neighbours_Å": {"Be–F": 1.55}, "neighbours": {"Be": "4 F at 1.55 Å [BeF₄ tetrahedron]", "F": "2 Be at 1.55 Å (141° apart)"}, "shortest_distances_of_other_pairs_Å": {"Be–Be": 2.92}, "lowest_mixture_of_other_formulas": [{"formula": "BeF4", "space_group": "Pnma", "share_of_atoms": 0.833, "formation_energy_eV_per_atom": -1.757, "structure_is_from": "the Materials Project"}, {"formula": "Be", "share_of_atoms": 0.167}], "energy_above_that_mixture_meV_per_atom": -2038}, "measured": ["Measured at 100 K: a = 4.739 Å and c = 5.188 Å (Ghalsasi et al., Inorganic Chemistry, 2010; COD 4324085). The relaxed volume is 3.4% smaller. In the measured cell, the relaxed fractional coordinates put every atom within 0.09 Å of its measured place.", "The measured enthalpy of formation is −3.547 eV per atom, at room temperature, taken here to be of the form with space group P3_121 (quoted by Friedrich et al., arXiv:1811.08952, 2018).", "The measured heat capacity is 17.28 J/(K·mol of atoms), at 298.15 K, by adiabatic calorimetry (Taylor, RI 6664, 1965).", "The measured standard entropy is 17.78 J/(K·mol of atoms), at 298.15 K, by adiabatic calorimetry (Taylor, RI 6664, 1965).", "A measured enthalpy of formation is usually for about 298 K, and from the elements in their standard states. It includes zero-point motion and the heat that the compound and its elements take up from 0 K, which a calculated formation energy leaves out.", "Measured on BeF2 (β-cristobalite, Fd-3m): cohesive energy 359.4 kcal/mol.", "Measured on BeF2 (phase not stated): cohesive energy 5.13 eV per atom (heats of formation).", "Measured on BeF2 (phase not stated): cohesive energy 359.4 kcal/mol, or 5.195 eV per atom.", "Measured on BeF2 (amorphous): density 1.986 g/cm³ (298 K).", "Measured on BeF2 (amorphous, glass): density 1.99 g/cm³.", "Measured: formation enthalpy -1027 kJ/mol (298 K, Kubaschewski thermochemical tables).", "Measured: formation enthalpy -1026.8 kJ/mol (quartz type, 298 K).", "Measured: volume 11.21 Å³/atom (100 K, diffraction)."], "structure": {"cell": {"a": 4.68, "c": 5.139}, "sites": [["Be", "3a", 0.4631, 0, "1/3"], ["F", "6c", 0.1339, 0.7213, 0.4441]], "relaxed_in": "r²SCAN", "before_relaxation": {"source": "a measured one from the Crystallography Open Database", "space_group": "P3_121", "cell": {"a": 4.739, "c": 5.188}, "sites": [["Be", "3a", 0.47, 0, "1/3"], ["F", "6c", 0.1493, 0.7329, 0.4535]]}}, "notes_on_the_results": {"notes": ["Through its 4 F, Be shares corners with 4 Be (Be–F–Be 141°).", "Another structure of this formula, one from the Materials Project in space group P6_222, lies 10 meV per atom above the crystal.", "The relaxed crystal is itself among the listed phases, one from the Materials Project, and the Materials Project or the COD lists a sample in its space group.", "No moments survive from a start with parallel spins.", "The band gap is indirect, from K to Γ. The least direct gap lies at Γ."]}, "run_times": {"relaxation_and_ground_state": ["r²SCAN single point, 2 runs (9 atoms): 7 s (5×5×5 k-mesh, spin-polarised) and 8 s (486 k-points) on 4 vCPUs (AMD EPYC).", "r²SCAN relaxation (9 atoms, 5×5×5 k-mesh, 7 steps): 8 s on 4 vCPUs (AMD EPYC).", "r²SCAN single point with band energies, 2 runs (9 atoms, 5×5×5 k-mesh): 5 s (bands at 8 k-points) and 9 s (bands at 87 k-points) on 4 vCPUs (AMD EPYC).", "Together these used 2.5 vCPU-minutes."]}}